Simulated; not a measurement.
{"formula": "C12H12CdO6", "space_group": "C2/c", "property": "effective masses", "method": {"name": "r²SCAN+rVV10 without spin–orbit coupling or phonons, as the bare bands' conductivity masses, averaged over each edge's carriers at 300 K", "program": "The DFT code and BoltzTraP2 26.3.1"}, "notes": ["A carrier's mass is the harmonic mean over directions.", "The distance to the next band is the least at one k-point, among the states within 0.1 eV of the edge.", "Coordinates of k are in the reciprocal axes of the conventional cell.", "The remaining notes are on the crystal's structure and ground state.", "The gap in r²SCAN+rVV10 is typically 20 to 30% too narrow, by our tests."], "caution": "Some of these results are doubtful; see the notes after them.", "values": {"electron_mass_mₑ": 5.4, "electron_masses_by_direction_mₑ": {"at 3° from c": 2.9, "along b": 6.5, "at 3° from the normal to the bc plane": 17}, "electron_density_of_states_mass_mₑ": 4.9, "effective_density_of_conduction_states_at_300_K_per_cm3": 2.7e+20, "conduction_bottom_at": "zone-boundary point k = (1, 0, 0)", "distance_to_the_next_conduction_band_eV": 0.0, "hole_mass_mₑ": 6.2, "hole_masses_by_direction_mₑ": {"at 8° from the normal to the ab plane": 3.0, "along b": 8.3, "at 8° from a": 31}, "hole_density_of_states_mass_mₑ": 9.0, "effective_density_of_valence_states_at_300_K_per_cm3": 6.8e+20, "valence_top_at": "zone-boundary point k = (1, 0, 0)", "distance_to_the_next_valence_band_eV": 0.0}, "structure": {"cell": {"a": 11.778, "b": 5.255, "c": 18.97, "beta": 95.99}, "sites": [["Cd", "4e", 0, 0.1488, 0.25], ["H", "8f", 0.0418, 0.1838, 0.4873], ["H", "8f", 0.0557, 0.1675, 0.9151], ["H", "8f", 0.0617, 0.2902, 0.6799], ["H", "8f", 0.125, 0.5143, 0.5681], ["H", "8f", 0.1811, 0.1446, 0.7029], ["H", "8f", 0.2153, 0.2114, 0.1409], ["C", "8f", 0.1302, 0.507, 0.8295], ["C", "8f", 0.1335, 0.2116, 0.4938], ["C", "8f", 0.1464, 0.1426, 0.9109], ["C", "8f", 0.1804, 0.3993, 0.5388], ["C", "8f", 0.1953, 0.3017, 0.8675], ["C", "8f", 0.2014, 0.0578, 0.4544], ["O", "8f", 0.0247, 0.5406, 0.8371], ["O", "8f", 0.0973, 0.1236, 0.6912], ["O", "8f", 0.1794, 0.348, 0.2887]], "relaxed_in": "r²SCAN+rVV10", "starting_structure": "a measured one from the Crystallography Open Database"}, "ground_state": {"method": "r²SCAN+rVV10", "program": "dft", "energy_above_hull_meV_per_atom": 148, "magnetic_order": "none"}, "notes_on_the_results": {"notes": ["The interpolation failed our checks on a uniform k-mesh of 120 points, so these masses are from one of 288, with any finer points near the band edges.", "The remaining notes are on the crystal's structure and ground state.", "Its volume ends 7% smaller than in the measured structure from which it began. The calculation leaves out thermal and zero-point expansion."], "on_the_method": {"known_error": "We have no test on bands as narrow as its electrons' and holes', whose masses depend strongly on the functional, and whose real carriers often hop as small polarons."}}, "run_times": {"this_property": ["r²SCAN+rVV10 single point with band energies, 14 runs (62 atoms, 15 k-points): from 7 s (bands at 1 k-point) to 97 s (bands at 320 k-points) on 16 vCPUs (AMD EPYC), summing to 12 min.", "BoltzTraP2, band interpolation and Boltzmann transport (62 atoms, 4 bands, 314 irreducible k-points): 17 s on 4 vCPUs (AMD EPYC).", "BoltzTraP2, band interpolation and Boltzmann transport (62 atoms, 4 bands, 1,832 irreducible k-points): 83 s on 32 vCPUs (AMD EPYC).", "Together these used 3.9 vCPU-hours."]}}